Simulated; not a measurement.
{"formula": "Ba2Au7In", "space_group": "P-4m2", "property": "relaxed structure and formation energy", "method": {"name": "r²SCAN", "program": "dft", "known_error": "On alloys and other crystals with few anions or none in our tests, it missed measured formation enthalpies by 0.05 eV per atom and volumes by 1.5% on average. Its competing phases and elements may have used any of our builds. Put on one zero, their energies agreed within 0.13 meV per atom in nine of ten, but about one magnetic run in fifty ended in another state."}, "notes": ["A learned potential took the relaxation's first steps, and DFT finished it. No distortion of lower symmetry was looked for, except any that an order of spins or orbitals brings, so the crystal may be unstable against one.", "The values with spin–orbit coupling rest on a further run, with no atom moved. All the others leave it out.", "The hull is built from a list of measured and predicted phases of these elements, in the same method. Most of those were relaxed by a learned potential and then loosely by DFT, which in a few left the potential's cell as it was.", "In our tests the cohesive energies of 22 transition metals missed by 0.4 eV per atom on average, and a compound carries its elements' errors in proportion.", "The states at the Fermi level are averaged over about 0.1 eV.", "A label such as Au1 counts that element's sites, in the structure's order.", "The formation energy is relative to bcc Ba, fcc Au and tetragonal In.", "Our list of phases has no other structure of this formula, so none was compared."], "values": {"formation_energy_eV_per_atom": -0.552, "energy_above_hull_meV_per_atom": 36, "cohesive_energy_eV_per_atom": 3.59, "band_gap_eV": 0.0, "states_at_fermi_level_per_eV_per_atom": 0.39, "unenhanced_sommerfeld_coefficient_mJ_per_K2_per_mol_of_atoms": 0.92, "density_g_per_cm3": 11.85, "volume_Å3_per_atom": 24.77, "magnetic_order": "none", "formation_energy_with_spin_orbit_eV_per_atom": -0.545, "band_gap_with_spin_orbit_eV": 0.0, "states_at_fermi_level_with_spin_orbit_per_eV_per_atom": 0.41, "dimensions_of_bonding": 3, "is_polar": false, "nearest_neighbours_Å": {"Au–Au": 2.69, "Au–In": 2.81, "Ba–Au": 3.43}, "neighbours": {"Ba": "14 Au at 3.43 to 3.89 Å and 2 In at 3.89 Å", "Au1 and Au2": "8 Au (4 at 2.80 and 4 at 3.22 Å) and 4 Ba at 3.62 Å [distorted cuboctahedron]", "Au3": "4 Au at 2.81 Å, 4 In at 3.22 Å and 4 Ba at 3.89 Å [distorted cuboctahedron]", "Au4": "3 Au (1 at 2.69 and 2 at 2.81 Å), 2 In at 2.81 Å and 4 Ba at 3.55 Å", "Au5": "5 Au (1 at 2.69 and 4 at 2.80 Å) and 4 Ba at 3.43 Å", "In": "8 Au (4 at 2.81 and 4 at 3.22 Å) and 4 Ba at 3.89 Å [distorted cuboctahedron]"}, "lowest_mixture_of_other_formulas": [{"formula": "BaAu5In2", "space_group": "Pnma", "share_of_atoms": 0.4, "formation_energy_eV_per_atom": -0.493, "structure_is_by_analogy": true}, {"formula": "BaAu2", "space_group": "P6/mmm", "share_of_atoms": 0.3, "formation_energy_eV_per_atom": -0.816, "structure_is_from": "the Materials Project"}, {"formula": "BaAu5", "space_group": "P6/mmm", "share_of_atoms": 0.3, "formation_energy_eV_per_atom": -0.486, "structure_is_from": "the Materials Project"}], "energy_above_that_mixture_meV_per_atom": 36}, "structure": {"cell": {"a": 4.552, "c": 11.951}, "sites": [["Ba", "2g", 0, 0.5, 0.2357], ["Au", "1a", 0, 0, 0], ["Au", "1b", 0.5, 0.5, 0], ["Au", "1c", 0.5, 0.5, 0.5], ["Au", "2g", 0, 0.5, 0.6381], ["Au", "2g", 0, 0.5, 0.8634], ["In", "1d", 0, 0, 0.5]], "relaxed_in": "r²SCAN", "before_relaxation": {"source": "a calculated one from the Alexandria database", "space_group": "P-4m2", "cell": {"a": 4.613, "c": 12.029}, "sites": [["Ba", "2g", 0, 0.5, 0.2362], ["Au", "1a", 0, 0, 0], ["Au", "1b", 0.5, 0.5, 0], ["Au", "1c", 0.5, 0.5, 0.5], ["Au", "2g", 0, 0.5, 0.6379], ["Au", "2g", 0, 0.5, 0.8637], ["In", "1d", 0, 0, 0.5]]}}, "notes_on_the_results": {"notes": ["The relaxed crystal is itself among the listed phases, one from Alexandria.", "No lower state came from starting with parallel spins."]}, "run_times": {"relaxation_and_ground_state": ["The learned potential PET-MAD, first guess at the structure, which DFT may not use (10 atoms): 18 s on 4 vCPUs (AMD EPYC).", "r²SCAN single point, 5 runs (10 atoms): from 33 s (128 k-points, light settings) to 74 s (384 k-points) on 4 vCPUs (Intel Xeon), summing to 4.2 min.", "r²SCAN relaxation (10 atoms, 144 k-points, 5 steps): 61 s on 4 vCPUs (Intel Xeon).", "r²SCAN single point with band energies (10 atoms, 196 k-points, bands at 93 k-points): 32 s on 16 vCPUs (Intel Xeon).", "r²SCAN single point with density of states (10 atoms, 147 k-points, 1,176-point k-mesh for the density of states): 22 s on 16 vCPUs (Intel Xeon).", "r²SCAN+SOC single point with density of states (10 atoms, 147 k-points, 1,176-point k-mesh for the density of states): 1.9 min on 16 vCPUs (Intel Xeon).", "Together these used 67 vCPU-minutes."]}}